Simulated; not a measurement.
{"subject": "A step of wet etching: the Si–H bond of SiH(SiH₃)₂–H, attacked in water by HO₂⁻, as an oxidant, with 6 further water molecules", "context": "The cluster is a free molecule that stands for one site of silicon, with no lattice to hold it. The etchant is met in the SC-1 clean. Clusters and etchants are crossed systematically, so this needn't be a workable etch, and one step's rate isn't a film's etch rate.", "cluster_smiles": "[SiH3][SiH:1]([SiH3])[H:2]", "etchant_smiles": "[O-:3][OH:4]", "numbered_atoms": "1 is the centre, 2 leaves it, and 3 or an atom like it attacks, and parts from 4. Protons on N, O, S and halogens are free to move, so the names are of the starting forms.", "total_charge": -1, "method": {"search": "A learned potential (OrbMol-v2), with a correction for the solvent that we fitted to DFT, searched at random for the complexes, intermediates and saddles, with protons passing directly or by way of the other molecules. It kept only paths on which the named etchant breaks the named bond, though a water may bind the centre too, and which leave the cluster's other bonds whole. So an attack by another of the molecules, on another bond or on a capping group may be faster. Most of that search ran on a quicker network that we taught to copy the potential, which then refined the lowest. All structures are closed shells, so no path by way of radicals, or of the solid's own electrons and holes, was searched.", "structures_and_vibrations": "B3LYP-D4 in PySCF, in a C-PCM continuum of water with SMD's radii (but at least 2 Å for metals), then converged the lowest candidates, followed each saddle downhill to both its ends by relaxations in short steps, and gave the vibrations, by differences of its forces. Its basis is def2-SVP on H to F, and def2-TZVP on heavier atoms without the main groups' f functions, with diffuse functions on N, chalcogens and halogens. Every structure, vibration and energy here is from DFT or beyond. ", "energies": "Final energies are single points by PySCF, in the def2-TZVPD basis with density fitting, in SMD's continuum of water at 25 °C, with SMD18's radii for Br and I and at least 2 Å for each metal. Elements past Kr have def2's scalar-relativistic core potentials, and there is no other relativity, no spin–orbit coupling and no counterpoise correction. The second continuum is C-PCM, with 1.2 times the van der Waals radii (1.32 Å for H, and at least 2.4 Å for metals) and no surface tensions. The values in a vacuum are on the same structures. There most ions with two or more negative charges don't bind their last electrons, which only the basis holds in. CCSD(T) is a composite estimate of its basis limit in a vacuum, with ωB97M-V's solvation energy added: Hartree–Fock in quadruple zeta, MP2's correlation extrapolated from triple and quadruple zeta (both by PySCF), and Psi4's DLPNO-CCSD(T) less its local MP2 in triple zeta, with its normal cut-offs, but for a tight one on pairs and looser ones on triples. The bases are jun-cc-pV(n+d)Z for H, B to F and Al to Cl, cc-pwCVnZ for the d block, and aug-cc-pwCVnZ less its highest diffuse shell for the heavier p block, with core potentials from Cu on. The d block's outer cores and the heavier p block's d shells are correlated, and other cores are frozen. On 14 small reactions of ours, the local approximation was 0.014 eV (0.6% of their mean size) from canonical CCSD(T) on average, and at most 0.04 eV (3%), and bound every complex a little too weakly.", "charges_and_bond_orders": "Charges, Wiberg's bond orders (both in intrinsic atomic orbitals) and frontier levels are ωB97M-V's in SMD. Atoms are numbered by their lines in that point's own structure, and angles are in degrees.", "free_energies": "A free energy adds to each method's energy the zero-point and thermal terms of a rigid rotor and harmonic oscillator, with Grimme's free-rotor entropy for soft modes, at 1 mol/L. Each state is the lowest arrangement that was found for it, with no symmetry number or entropy of conformers, so values are for one bond. Changes of conformer and of hydrogen bonds, the moves of protons away from an intermediate's centre or within the reactants' and products' complexes, and a metal's uptake of water are all taken to be fast.", "barriers_and_rates": "The barrier is the largest rise in free energy along the path, from the separate reactants, their complex, or any intermediate that is reached before that rise's top. B3LYP-D4, with estimated thermal terms, judges which minima off the path are so reached. But where such a minimum seemed deep enough to raise the barrier, and its way in lay within about 30 kJ/mol of that top, ωB97M-V at 25 °C settles it for all methods. Every method's barrier is along the path that is lowest by ωB97M-V, which needn't be its own lowest. Rates are Eyring's, with no tunnelling or recrossing. The continuum is that of pure water at 25 °C at every temperature, which is a rough stand-in for a hot or concentrated bath, and its own entropy is counted in the energy. Bringing molecules together costs a gas's entropy here, so a barrier from the separate reactants probably grows too fast with temperature, by roughly 15 kJ/mol in 100 K, and these rates give no reliable activation energy."}, "known_errors": "These calculations missed their check against measurements, in every method. On 31 measured rates of molecules in water, ωB97M-V's barriers are 13 kJ/mol (17%) off on average, which is over a hundredfold in rate. It orders 49 of 53 clearly different pairs of molecules' rates rightly, but its differences are about as far off as the measured ones are large. Against 19 etch rates of Si, Ge and their compounds, each taken as one site's barrier, it's 27 kJ/mol (30%) off, and orders only 16 of 21 clear pairs rightly, so it doesn't predict selectivities. Its 22 activation energies are 30 kJ/mol (51%) too low on average. No molecule tested an oxidation, fluoride's attack on Si, or any bond of Si or Ge but Si–O, and nothing tested HfO₂, ZrO₂, a low-k film or any III–V compound but AlN. For Si–Si and Si–H bonds, ωB97M-V's barriers are 4 kJ/mol (5%) off on average against five etch rates of silicon, in baths with no oxidant. In our oxidations by peroxides, ωB97M-V is on average 14 kJ/mol (about 12% of the barrier) above CCSD(T) at 100 highest saddles whose O–O is over 1.7 Å, by up to 49, but on average level with it at 292 shorter ones. So a barrier with a long O–O is probably too high, and its choice between two mechanisms with unlike O–O lengths is unreliable. The products' complex is the lowest oxidised form that was found, which may lie further steps beyond the last saddle. In our own tests, three new searches in place of the one, with an earlier and less thorough way of following them up, moved 102 barriers by 4 kJ/mol (6%) on average, 13 of them by over 10, and by at most 26. Converging and vibrating the structures again in a triple-zeta basis on every atom moved 21 smaller cases' barriers by 1.2 kJ/mol (1.4%) on average, and by at most 4. The forces leave out the grid's response. Adding it, on a finer grid, moved 34 structures' free energies by 0.3 kJ/mol on average (0.4% of a typical barrier), and by at most 3.", "separate_reactants": {"about": "The zero of every level is the cluster alone at 1 mol/L, and the etchant together with its waters at 1 mol/L, each in the continuum. The etchant's waters are arranged as in a further search, for forms with fewer hydrogen bonds, whose softer vibrations lower the free energy. ", "cluster": {"centre": "Si2", "centre's_charge": 0.2, "centre's_neighbours": [{"atoms": "Si2–H7", "group": "H, which leaves", "length_ang": 1.489, "bond_order": 0.96, "charge": -0.11}, {"atoms": "Si2–Si1", "group": "SiH₃", "length_ang": 2.347, "bond_order": 1.01, "charge": 0.4, "angle_from_the_leaving_atom": 110}, {"atoms": "Si2–Si3", "group": "SiH₃", "length_ang": 2.348, "bond_order": 1.01, "charge": 0.4, "angle_from_the_leaving_atom": 110}, {"atoms": "Si2–H8", "group": "H", "length_ang": 1.489, "bond_order": 0.96, "charge": -0.11, "angle_from_the_leaving_atom": 108}], "highest_filled_eV": -9.796, "lowest_empty_eV": 1.121}, "etchant_with_its_waters": {"molecules": "HO₂⁻ + 6 H₂O", "highest_filled_eV": -8.924}}, "mechanism": "oxidation in several steps", "lowest_path_found": [{"point": "the reactants' complex", "molecules": "Si₃H₈ + HO₂⁻ + 6 H₂O", "free_energy_at_25_C_kJ_per_mol": {"ωB97M-V": 34.2, "PBE0-D3(BJ)": 30.3, "r²SCAN-D4": 31.4, "LC-ωPBE-D3(BJ)": 32.9, "ωB97M-V in C-PCM": 32.3}, "energy_without_thermal_terms_by_ωB97M-V_kJ_per_mol": -26.5, "centre": "Si2", "centre's_charge": 0.19, "centre's_neighbours": [{"atoms": "Si2–H4", "group": "H, which leaves", "length_ang": 1.483, "bond_order": 0.96, "charge": -0.11}, {"atoms": "Si2–Si1", "group": "SiH₃", "length_ang": 2.347, "bond_order": 1.01, "charge": 0.4, "angle_from_the_leaving_atom": 110}, {"atoms": "Si2–Si3", "group": "SiH₃", "length_ang": 2.347, "bond_order": 1.01, "charge": 0.39, "angle_from_the_leaving_atom": 111}, {"atoms": "Si2–H16", "group": "H", "length_ang": 1.49, "bond_order": 0.96, "charge": -0.11, "angle_from_the_leaving_atom": 108}]}, {"point": "saddle 1", "what": "Between the two ends of its descents, Si2–O5 forms.", "unstable_mode_per_cm": "56i", "that_mode_mostly_changes": ["Si2–O5"], "free_energy_at_25_C_kJ_per_mol": {"ωB97M-V": 49.5, "PBE0-D3(BJ)": 54.0, "r²SCAN-D4": 48.7, "LC-ωPBE-D3(BJ)": 61.5, "ωB97M-V in C-PCM": 36.0}, "energy_without_thermal_terms_by_ωB97M-V_kJ_per_mol": -31.3, "centre": "Si2", "centre's_charge": 0.28, "centre's_neighbours": [{"atoms": "Si2–H4", "group": "H, which leaves", "length_ang": 1.489, "bond_order": 0.94, "charge": -0.14}, {"atoms": "Si2–Si1", "group": "SiH₃", "length_ang": 2.338, "bond_order": 0.99, "charge": 0.39, "angle_from_the_leaving_atom": 116}, {"atoms": "Si2–Si3", "group": "SiH₃", "length_ang": 2.348, "bond_order": 0.99, "charge": 0.39, "angle_from_the_leaving_atom": 117}, {"atoms": "Si2–O5", "group": "O(O)", "length_ang": 2.31, "bond_order": 0.15, "charge": -0.54, "hydrogen_bonds_accepted": 2, "angle_from_the_leaving_atom": 76}, {"atoms": "Si2–H16", "group": "H", "length_ang": 1.528, "bond_order": 0.85, "charge": -0.22, "angle_from_the_leaving_atom": 99}]}, {"point": "intermediate 1", "what": "an adduct", "molecules": "Si₃H₉O₂⁻ + 6 H₂O", "free_energy_at_25_C_kJ_per_mol": {"ωB97M-V": 36.7, "PBE0-D3(BJ)": 40.1, "r²SCAN-D4": 35.2, "LC-ωPBE-D3(BJ)": 50.0, "ωB97M-V in C-PCM": 22.7}, "energy_without_thermal_terms_by_ωB97M-V_kJ_per_mol": -40.7, "centre": "Si2", "centre's_charge": 0.37, "centre's_neighbours": [{"atoms": "Si2–H4", "group": "H, which leaves", "length_ang": 1.5, "bond_order": 0.89, "charge": -0.16}, {"atoms": "Si2–Si1", "group": "SiH₃", "length_ang": 2.347, "bond_order": 0.97, "charge": 0.35, "angle_from_the_leaving_atom": 120}, {"atoms": "Si2–Si3", "group": "SiH₃", "length_ang": 2.347, "bond_order": 0.97, "charge": 0.35, "angle_from_the_leaving_atom": 121}, {"atoms": "Si2–O6", "group": "O(O)", "length_ang": 1.964, "bond_order": 0.31, "charge": -0.53, "hydrogen_bonds_accepted": 2, "angle_from_the_leaving_atom": 81}, {"atoms": "Si2–H16", "group": "H", "length_ang": 1.571, "bond_order": 0.76, "charge": -0.27, "angle_from_the_leaving_atom": 94}]}, {"point": "saddle 2", "what": "Between the two ends of its descents, H4–O6 forms, Si2–H4 breaks and O5–O6 breaks.", "unstable_mode_per_cm": "638i", "that_mode_mostly_changes": ["H4–O6", "O5–O6"], "free_energy_at_25_C_kJ_per_mol": {"ωB97M-V": 100.0, "PBE0-D3(BJ)": 83.8, "r²SCAN-D4": 54.8, "LC-ωPBE-D3(BJ)": 125.3, "ωB97M-V in C-PCM": 88.7}, "energy_without_thermal_terms_by_ωB97M-V_kJ_per_mol": 35.0, "centre": "Si2", "centre's_charge": 0.5, "centre's_neighbours": [{"atoms": "Si2–H4", "group": "H, which leaves", "length_ang": 1.622, "bond_order": 0.52, "charge": -0.17}, {"atoms": "Si2–Si1", "group": "SiH₃", "length_ang": 2.363, "bond_order": 0.94, "charge": 0.34, "angle_from_the_leaving_atom": 91}, {"atoms": "Si2–Si3", "group": "SiH₃", "length_ang": 2.353, "bond_order": 0.96, "charge": 0.33, "angle_from_the_leaving_atom": 96}, {"atoms": "Si2–O6", "group": "O(O)", "length_ang": 1.762, "bond_order": 0.54, "charge": -0.54, "hydrogen_bonds_accepted": 2, "angle_from_the_leaving_atom": 62}, {"atoms": "Si2–H16", "group": "H", "length_ang": 1.517, "bond_order": 0.8, "charge": -0.22, "angle_from_the_leaving_atom": 155}], "other_changing_bonds": [{"atoms": "H4–O6", "length_ang": 1.736, "bond_order": 0.21}, {"atoms": "O5–O6", "length_ang": 1.686, "bond_order": 0.72}]}, {"point": "the products' complex", "molecules": "Si₃H₇O⁻ + 7 H₂O", "free_energy_at_25_C_kJ_per_mol": {"ωB97M-V": -393.6, "PBE0-D3(BJ)": -395.9, "r²SCAN-D4": -396.4, "LC-ωPBE-D3(BJ)": -389.2, "ωB97M-V in C-PCM": -405.6}, "energy_without_thermal_terms_by_ωB97M-V_kJ_per_mol": -475.2, "centre": "Si2", "centre's_charge": 0.73, "centre's_neighbours": [{"atoms": "Si2–H4", "group": "H(O), which leaves", "length_ang": 4.281, "bond_order": 0, "charge": 0.38}, {"atoms": "Si2–Si1", "group": "SiH₃", "length_ang": 2.361, "bond_order": 0.94, "charge": 0.31}, {"atoms": "Si2–Si3", "group": "SiH₃", "length_ang": 2.362, "bond_order": 0.94, "charge": 0.31}, {"atoms": "Si2–O5", "group": "O", "length_ang": 1.618, "bond_order": 0.89, "charge": -1.02, "hydrogen_bonds_accepted": 3}, {"atoms": "Si2–H16", "group": "H", "length_ang": 1.501, "bond_order": 0.88, "charge": -0.18}]}], "barrier": {"at_25_C_kJ_per_mol": {"ωB97M-V": 100.0, "PBE0-D3(BJ)": 83.8, "r²SCAN-D4": 54.8, "LC-ωPBE-D3(BJ)": 125.3, "ωB97M-V in C-PCM": 88.7}, "range_over_the_methods_kJ_per_mol": 70.5, "that_range_as_percent_of_ωB97M-V's_barrier": 70, "by_ωB97M-V_it_runs": "from the separate reactants to saddle 2", "its_parts_by_ωB97M-V_kJ_per_mol": {"energy_in_a_vacuum": -53.7, "the_continuum": 88.7, "zero_point_energy": 7.7, "thermal_enthalpy": -3.2, "minus_T_times_entropy": 60.5}, "the_same_rise_by_the_structures'_B3LYP-D4_kJ_per_mol": 97.8}, "rates": [{"celsius": 25, "barrier_by_ωB97M-V_kJ_per_mol": 100.0, "log10_of_the_rate_per_second_with_1_mol_per_L_of_etchant": {"ωB97M-V": -4.7, "PBE0-D3(BJ)": -1.9, "r²SCAN-D4": 3.2, "LC-ωPBE-D3(BJ)": -9.2, "ωB97M-V in C-PCM": -2.7}, "log10_of_the_dilute_rate_constant_from_the_separate_reactants_by_ωB97M-V_L_per_mol_s": -4.7}, {"celsius": 80, "barrier_by_ωB97M-V_kJ_per_mol": 110.8, "log10_of_the_rate_per_second_with_1_mol_per_L_of_etchant": {"ωB97M-V": -3.5, "PBE0-D3(BJ)": -1.1, "r²SCAN-D4": 3.2, "LC-ωPBE-D3(BJ)": -7.3, "ωB97M-V in C-PCM": -1.8}}], "net_reaction": {"about": "That bond's reaction with the neutral reagent, between separate molecules in the continuum with no explicit water, each at 1 mol/L but for water, which is pure. The path's own products may differ from these, as by taking up water. Against eight measured equilibria, ωB97M-V's net reactions are 28 kJ/mol (109%) too favourable for the four in which HF replaces a borate's OH, and 6 (47%) off on average for the rest.", "smiles": "OO + [SiH3][SiH2][SiH3] >> O + O[SiH]([SiH3])[SiH3]", "free_energy_at_25_C_kJ_per_mol": {"ωB97M-V": -398.8, "PBE0-D3(BJ)": -393.0, "r²SCAN-D4": -395.1, "LC-ωPBE-D3(BJ)": -399.4, "CCSD(T)": -409.6, "ωB97M-V in C-PCM": -396.2}, "energy_without_thermal_terms_by_ωB97M-V_kJ_per_mol": -415.7}, "other_saddles_or_held_points": {"about": "These are the structures' own B3LYP-D4 energies, with no thermal terms, above the reactants' complex. None is on the paths above.", "list": [{"between": ["the reactants' complex", "the products' complex"], "is_a_saddle": true, "energy_kJ_per_mol": 64.7, "changing_bonds_ang": ["Si–H 1.61", "H–O 1.74", "O–O 1.69"]}]}, "starts_in_the_search": 7532, "series": ["Si–H, with H or SiH₃ on the centre, in which what changes is the number of SiH₃ groups on the centre", "MH–H with two M′H₃ groups, in which what changes is the elements M and M′", "SiH(SiH₃)₂–H with each etchant"], "structures_ang": {"the separate cluster": ["Si 0.111 -1.782 0.814", "Si -0.860 0.305 0.353", "Si 0.521 1.559 -1.073", "H 0.327 -2.533 -0.451", "H 1.427 -1.596 1.481", "H -0.759 -2.597 1.703", "H -2.189 0.105 -0.289", "H -1.071 1.049 1.626", "H -0.070 2.893 -1.359", "H 0.709 0.839 -2.360", "H 1.854 1.757 -0.445"], "the reactants' complex": ["Si -2.139 -0.220 3.134", "Si -1.371 -1.249 1.168", "Si -2.692 -0.613 -0.665", "H 0.056 -0.914 0.946", "O 0.546 0.904 -1.600", "O 1.898 1.406 -1.850", "O 2.475 -2.389 -0.194", "O -0.888 1.845 -3.588", "O -0.156 2.166 0.549", "O 1.733 1.352 2.298", "O 0.867 -1.595 -2.215", "O 3.247 0.250 0.244", "H -1.255 -0.544 4.286", "H -2.180 1.257 2.977", "H -3.512 -0.695 3.452", "H -1.474 -2.726 1.336", "H -4.088 -1.076 -0.437", "H -2.713 0.861 -0.829", "H -2.202 -1.229 -1.926", "H 2.415 1.003 -1.105", "H 1.835 -2.171 -0.923", "H 1.921 -2.693 0.541", "H -0.323 1.479 -2.835", "H -0.768 1.216 -4.314", "H 0.099 1.680 -0.311", "H -0.086 3.109 0.343", "H 0.997 1.668 1.707", "H 1.334 0.670 2.857", "H -0.006 -2.013 -2.257", "H 0.688 -0.621 -1.973", "H 2.742 0.584 1.023", "H 2.998 -0.700 0.160"], "saddle 1": ["Si -2.884 -1.846 0.075", "Si -1.050 -2.367 -1.277", "Si 0.844 -3.305 -0.253", "H -0.825 -1.464 -2.440", "O -0.317 -0.393 -0.328", "O 0.130 -0.520 1.055", "O -1.627 1.862 -0.557", "O 1.484 3.000 1.367", "O 0.765 3.057 -1.340", "O 1.830 0.483 -1.658", "O 2.696 0.577 1.049", "O -0.933 1.775 2.166", "H -2.501 -1.576 1.486", "H -3.904 -2.937 0.114", "H -3.588 -0.634 -0.434", "H -1.568 -3.598 -2.019", "H 1.246 -4.553 -0.969", "H 2.035 -2.417 -0.244", "H 0.568 -3.712 1.153", "H 1.078 -0.242 1.022", "H -1.176 0.956 -0.481", "H -2.454 1.709 -1.036", "H 1.270 3.125 0.411", "H 0.643 2.655 1.746", "H -0.160 2.770 -1.164", "H 1.218 2.207 -1.552", "H 1.006 0.108 -1.228", "H 2.457 0.493 -0.912", "H 3.337 0.367 1.744", "H 2.365 1.493 1.244", "H -0.572 0.892 1.908", "H -1.413 2.032 1.352"], "intermediate 1": ["Si -3.317 0.531 -0.916", "Si -2.007 -1.406 -0.716", "Si -0.804 -2.145 -2.591", "H -1.876 -2.099 0.608", "O -0.004 0.611 -0.897", "O -0.472 -0.422 0.013", "O -0.648 0.890 2.374", "O 1.673 -1.860 0.781", "O 2.675 0.102 -0.960", "O 2.916 1.932 1.124", "O 0.330 2.902 0.566", "O 1.954 -0.017 2.892", "H -4.534 0.414 -0.056", "H -3.825 0.659 -2.315", "H -2.686 1.836 -0.567", "H -3.234 -2.275 -1.172", "H -1.508 -1.739 -3.845", "H 0.613 -1.702 -2.731", "H -0.774 -3.639 -2.615", "H -0.660 0.366 1.528", "H 1.027 0.316 2.839", "H -0.457 1.791 2.056", "H 0.827 -1.424 0.489", "H 1.500 -2.813 0.782", "H 0.959 0.386 -1.015", "H 2.582 -0.732 -0.455", "H 2.656 1.275 1.813", "H 2.869 0.776 -0.264", "H 2.079 2.412 0.936", "H 0.065 3.702 0.089", "H 0.125 2.144 -0.037", "H 1.954 -0.770 2.262"], "saddle 2": ["Si -3.291 2.409 1.097", "Si -1.827 0.677 0.431", "Si -2.391 -1.185 1.753", "H -0.667 1.231 1.420", "O 0.117 0.312 -1.775", "O -0.183 0.802 -0.191", "O 1.669 -0.769 1.200", "O 1.898 -2.783 -0.730", "O 3.768 0.728 0.050", "O -0.577 -2.302 -1.940", "O 2.724 -0.507 -2.222", "O 1.825 2.798 -0.113", "H -3.248 2.637 2.571", "H -2.924 3.713 0.464", "H -4.717 2.155 0.730", "H -2.441 0.321 -0.910", "H -2.331 -0.872 3.210", "H -1.457 -2.328 1.526", "H -3.764 -1.694 1.465", "H 0.981 -0.209 0.768", "H 1.836 -2.180 0.044", "H 1.361 -0.900 2.109", "H 1.000 -2.737 -1.131", "H -0.329 1.026 -2.261", "H 3.534 0.330 -0.822", "H 3.190 0.227 0.662", "H -1.361 -2.480 -1.400", "H -0.446 -1.321 -1.897", "H 2.584 -1.384 -1.800", "H 1.836 -0.089 -2.134", "H 2.581 2.173 -0.058", "H 1.048 2.201 -0.115"], "the products' complex": ["Si -2.399 -2.610 1.762", "Si -2.280 -0.366 1.038", "Si -2.211 0.986 2.974", "H 1.038 -1.923 -1.173", "O -1.002 -0.107 0.082", "O 0.104 -1.967 -1.473", "O 0.365 0.013 -3.433", "O 2.016 2.385 -0.580", "O -0.609 1.900 -1.618", "O 2.750 -1.393 -0.557", "O 1.347 0.361 1.106", "O 2.953 0.600 -2.537", "H -3.556 -2.834 2.676", "H -1.167 -2.995 2.508", "H -2.540 -3.567 0.627", "H -3.587 -0.068 0.363", "H -0.996 0.691 3.787", "H -2.170 2.439 2.643", "H -3.395 0.763 3.853", "H -0.361 -1.312 -0.876", "H -0.032 0.742 -2.898", "H 0.252 -0.772 -2.845", "H 2.419 3.165 -0.171", "H 1.846 1.743 0.156", "H 0.251 2.248 -1.307", "H -0.822 1.177 -0.959", "H 2.346 -0.834 0.145", "H 2.923 -0.750 -1.283", "H 1.289 0.405 2.072", "H 0.409 0.170 0.771", "H 2.083 0.395 -2.955", "H 2.738 1.316 -1.899"]}, "run_times": ["search by a learned potential (OrbMol-v2) plus a model of solvation (32 atoms): 688 s on 32 vCPUs (AMD EPYC).", "convergence of saddles, with the descents to their ends, by B3LYP-D4 in C-PCM water, in PySCF, 3 runs (32 atoms): 730 to 1,089 s each on 16 vCPUs (AMD EPYC, Intel Xeon).", "relaxation of the lowest candidates by B3LYP-D4 in C-PCM water, in PySCF, 3 runs (32 atoms): 479 to 914 s each on 16 vCPUs (AMD EPYC, Intel Xeon).", "vibrations by B3LYP-D4 in C-PCM water, in PySCF, 5 runs (32 atoms): 630 to 963 s each on 32 vCPUs (AMD EPYC, Intel Xeon).", "def2-TZVPD single points in PySCF, in four functionals in SMD water, and in ωB97M-V also in C-PCM and a vacuum, 6 runs (32 atoms): 675 to 1,077 s each on 8 vCPUs (AMD EPYC, Intel Xeon).", "search by a learned potential (OrbMol-v2) plus a model of solvation, 3 runs (11 to 21 atoms): 17 to 917 s each on 16 vCPUs (AMD EPYC).", "relaxation of the lowest candidates by B3LYP-D4 in C-PCM water, in PySCF, 5 runs (3 to 21 atoms): 17 to 841 s each on 4 vCPUs (AMD EPYC).", "vibrations by B3LYP-D4 in C-PCM water, in PySCF, 4 runs (3 to 12 atoms): 7 to 205 s each on 4 vCPUs (AMD EPYC).", "vibrations by B3LYP-D4 in C-PCM water, in PySCF (21 atoms): 324 s on 16 vCPUs (AMD EPYC).", "search by a learned potential (OrbMol-v2) plus a model of solvation, 2 runs (3 to 4 atoms): 10 to 60 s each on 4 vCPUs (AMD EPYC).", "def2-TZVPD single points in PySCF, in four functionals in SMD water, and in ωB97M-V also in C-PCM and a vacuum, 5 runs (3 to 21 atoms): 18 to 374 s each on 4 vCPUs (AMD EPYC)."]}